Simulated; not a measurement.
{"subject": "Diffusion of Br along the coincidence interface of Mo(110) with β-Si3N4(0001)", "series": ["Solutes and the host's own atoms diffusing along the coincidence interface of Mo(110) with β-Si3N4(0001), in which the moving element changes", "Diffusion of Br along interfaces of Mo (bcc), in which the liner or cap changes"], "method": "Plane-wave PAW r²SCAN, at a cutoff of 510 eV, with no spin–orbit coupling, zero-point energy, tunnelling or entropy. The periodic cell has 202 sites and one defect, 7.7 Å from its images. Its size is fixed, as are the atoms at its second interface, 13.0 Å away through the Mo and 12.1 Å on the other side. The perfect crystal's cell has 128 sites, and meshes that are about as dense. A learned potential proposed the defect's forms and the hops between them, some of several atoms at once, from 4.5 Å into the Mo, where heights are negative, to 1.0 Å beyond the interface. The guest wasn't tried on the sites of the Si3N4 or inside that, where it may lie lower. An optimiser of ours then relaxed on r²SCAN's forces the forms that might be lowest, and the forms and saddles of the lowest routes, aiming at 0.03 eV/Å, on 3 k-points and with a Gaussian smearing of 0.25 eV. Those runs had no spin. It passed by those of the host's hops that the potential, corrected by the case's DFT results, put about 0.3 eV or more under their route's top. For some lesser hop it found only a path that stays under the route's top, and no saddle. Hops in which atoms pass from site to site in a ring round the cell were left out. Each relaxed hop was traced from end to end, in steps that move no atom by more than about 1 Å, so a short one may have no points but its ends and its top. No frequencies were calculated. Each energy is a single point on 24 k-points, with a search for lower electronic states, extrapolated from a smearing of 0.15 eV. There the program solves a few k-points and interpolates to the rest, and the search's trials take a coarser mesh. The other methods are such single points on r²SCAN's deciding structures, on 24 k-points, scaled to their own volume of Mo: PBEsol (480 eV, lengths × 0.9932) and RPBE (480 eV, lengths × 1.008). Lengths, charges and moments are r²SCAN's. A route is a chain of hops that carries Br on without end, at least partly along the named direction, and its migration barrier is its highest point over that defect's lowest form. A guest and its vacancy or extra atom travel together, within about half the cell's width, so routes on which they part are left out. Each activation energy counts from the lowest state in its own cell, so where the interface binds the mover it can have a higher one than the crystal and still carry more. An activation energy adds the cost of forming that defect from the lowest state of Br in the same cell, with the host's atoms taken from or given to the perfect crystal.", "known_errors": "In random cases without a gap, a second search, twice as hard and on another potential, changed the easiest direction's value by 0.03 eV on average (2% of the mean value), and by over 0.1 eV in 4 of 32, and the other direction's by 0.02 eV on average (1% of the mean value), and by over 0.1 eV in 3 of 32. In tests, mostly of metals' grain boundaries, a new search in a cell of about twice the area changed the easiest direction's value by 0.15 eV on average (8% of the mean value), and by over 0.1 eV in 7 of 12, and the other direction's by 0.13 eV on average (6% of the mean value), and by over 0.1 eV in 3 of 11. One ordered boundary or interface at 0 K isn't a real one, which is more disordered and has many routes.", "lab_check": "This sort missed its lab check, of activation energies along wires' interfaces. Differences between liners or caps were off by 0.39 eV, or 128% of their measured size. Real liners and caps are often amorphous, and ours are crystals.", "clean_interface": {"method": "r²SCAN", "surface_cells_of_wire_and_partner": [15, 2], "angle_between_their_shortest_lattice_vectors_deg": 19.5, "wire_strain_percent": 0, "partner_principal_strains_percent": [3.6, 1.5], "wire_thickness_A": 13.0, "partner_thickness_A": 12.1, "wire_atoms_in_a_full_layer": 15, "wire_atoms_added_at_the_interface": 0, "wires_outer_layers": [{"atoms": 15, "spacing_from_the_partners_first_layer_A": 1.93}], "pairs_across_the_interface": {"Mo-N": {"shortest_A": 2.11, "within_2.7_A": {"pairs_per_nm2": 15.2, "mean_A": 2.3}}, "Mo-Si": {"shortest_A": 2.39, "within_3.18_A": {"pairs_per_nm2": 18.0, "mean_A": 2.68}}}, "work_of_parting_one_layer_within_the_wire_J_m2": 5.85, "found_by": "learned potentials' searches over translations and the number of the wire's atoms, with the lowest forms relaxed in r²SCAN. The orientation and termination were chosen, and the interface was kept sharp."}, "in_the_perfect_crystal": [{"defect": "Br on a site", "searched": {"PET-MAD": {"starts": 5, "forms": 1}, "r²SCAN": {"forms": 1}}, "forms": [{"form": "A", "Br": {"neighbours_A": {"Mo": [2.75, 2.75, 2.75, 2.75, 2.75, 2.75, 2.75, 2.76, 3.2, 3.2, 3.2, 3.2, 3.2, 3.2]}, "next_atom_beyond_those_A": 4.45, "Voronoi_volume_A3": 16.1, "from_the_nearest_Mo_site_A": 0.0, "Bader_charge_e": -0.71}, "over_the_lowest_form_eV": {"r²SCAN": 0.0}}], "lowest_form_over_the_lowest_state_of_Br_here_eV": {"r²SCAN": 0.0, "PBEsol": 0.0, "RPBE": 0.0}}, {"defect": "Br in place of Mo, with one Mo vacancy", "searched": {"PET-MAD": {"starts": 25, "forms": 6, "paths": 17}, "r²SCAN": {"forms": 2, "paths": 1}}, "forms": [{"form": "A", "Br": {"neighbours_A": {"Mo": [2.66, 2.67, 2.67, 2.67, 2.67, 2.68]}, "next_atom_beyond_those_A": 3.44, "Voronoi_volume_A3": 19.8, "from_the_nearest_Mo_site_A": 1.34, "Bader_charge_e": -0.66}, "emptiest_Mo_site_before_it_was_emptied": {"neighbours_A": {"Mo": [2.73, 2.73, 2.73, 2.73, 2.73, 2.73, 2.73, 2.73, 3.15, 3.15, 3.15, 3.15, 3.15, 3.15]}, "next_atom_beyond_those_A": 4.46, "Voronoi_volume_A3": 15.6}, "nearest_atom_to_that_site_now_A": 1.38, "Br_to_that_A": 1.38, "over_the_lowest_form_eV": {"r²SCAN": 0.0}}, {"form": "B", "Br": {"neighbours_A": {"Mo": [2.68, 2.69, 2.74, 2.75, 2.77, 2.77, 2.84, 2.85, 3.11, 3.13, 3.19, 3.2, 3.26, 3.28]}, "next_atom_beyond_those_A": 4.39, "Voronoi_volume_A3": 16.2, "from_the_nearest_Mo_site_A": 0.11, "Bader_charge_e": -0.71}, "emptiest_Mo_site_before_it_was_emptied": {"neighbours_A": {"Mo": [2.73, 2.73, 2.73, 2.73, 2.73, 2.73, 2.73, 2.73, 3.15, 3.15, 3.15, 3.15, 3.15, 3.15]}, "next_atom_beyond_those_A": 4.46, "Voronoi_volume_A3": 15.6}, "nearest_atom_to_that_site_now_A": 2.7, "Br_to_that_A": 4.35, "over_the_lowest_form_eV": {"r²SCAN": 1.41}}], "lowest_form_over_the_lowest_state_of_Br_here_eV": {"r²SCAN": 1.67, "PBEsol": 1.96, "RPBE": 1.62}, "main_hops": [{"hop": 1, "between_forms": ["A", "B"], "atoms_that_move_A": [["Mo", 2.73], ["Br", 1.29]], "Br_at_the_top": {"neighbours_A": {"Mo": [2.6, 2.61, 2.64, 2.66, 2.83, 2.96, 2.97, 2.98, 3.05, 3.06]}, "next_atom_beyond_those_A": 3.35, "Voronoi_volume_A3": 17.0, "Bader_charge_e": -0.68}, "top_over_its_two_ends_eV": {"r²SCAN": [2.3, 0.89]}, "top_over_the_lowest_form_eV": {"r²SCAN": 2.3}}], "lowest_route_in_any_direction": {"hops_in_a_repeat": 4, "repeat_A": 3.15, "highest_hop": 1, "migration_barrier_eV": {"r²SCAN": 2.3, "PBEsol": 2.03, "RPBE": 2.01}}}, {"defect": "Br as an interstitial, or on a site beside an interstitial Mo atom", "searched": {"PET-MAD": {"starts": 65, "forms": 6, "paths": 272}, "r²SCAN": {"forms": 2, "paths": 1, "further_tops_looked_at": 6}}, "forms": [{"form": "A", "Br": {"neighbours_A": {"Mo": [2.25, 2.28, 2.28, 2.51, 2.53]}, "next_atom_beyond_those_A": 3.05, "Voronoi_volume_A3": 13.8, "from_the_nearest_Mo_site_A": 1.34, "Bader_charge_e": -0.8}, "host_atoms_well_off_their_sites": 1, "over_the_lowest_form_eV": {"r²SCAN": 0.0}}, {"form": "B", "Br": {"neighbours_A": {"Mo": [2.26, 2.26, 2.3, 2.3]}, "next_atom_beyond_those_A": 2.79, "Voronoi_volume_A3": 13.5, "from_the_nearest_Mo_site_A": 1.66, "Bader_charge_e": -0.8}, "over_the_lowest_form_eV": {"r²SCAN": 0.07}}], "lowest_form_over_the_lowest_state_of_Br_here_eV": {"r²SCAN": 5.1, "PBEsol": 5.25, "RPBE": 4.87}, "main_hops": [{"hop": 1, "between_forms": ["B", "A"], "atoms_that_move_A": [["Br", 0.79]], "Br_at_the_top": {"neighbours_A": {"Mo": [2.26, 2.27, 2.29, 2.3]}, "next_atom_beyond_those_A": 2.79, "Voronoi_volume_A3": 13.5, "Bader_charge_e": -0.79}, "top_over_its_two_ends_eV": {"r²SCAN": [0.0, 0.06]}, "top_over_the_lowest_form_eV": {"r²SCAN": 0.06}}], "lowest_route_in_any_direction": {"hops_in_a_repeat": 8, "repeat_A": 3.15, "highest_hop": 1, "migration_barrier_eV": {"r²SCAN": 0.06, "PBEsol": 0.12, "RPBE": 0.09}}}], "at_the_interface": [{"defect": "Br on a site", "searched": {"PET-MAD": {"starts": 46, "forms": 30}, "r²SCAN": {"forms": 1}}, "forms": [{"form": "A", "Br": {"height_A": -0.74, "neighbours_A": {"Mo": [2.54, 2.59, 2.65, 2.84, 2.97, 3.09], "N": [3.01, 3.11, 3.13]}, "next_atom_beyond_those_A": 3.25, "Voronoi_volume_A3": 18.4, "from_the_nearest_Mo_site_A": 0.63, "Bader_charge_e": -0.56}, "over_the_lowest_form_eV": {"r²SCAN": 0.0}}]}, {"defect": "Br in place of Mo, with one Mo vacancy", "searched": {"PET-MAD": {"starts": 330, "forms": 313, "paths": 444}, "r²SCAN": {"forms": 43, "paths": 15, "further_tops_looked_at": 21}}, "forms": [{"form": "A", "Br": {"height_A": -0.78, "neighbours_A": {"Mo": [2.56, 2.62, 2.68, 3.12], "N": [2.86, 3.21]}, "next_atom_beyond_those_A": 3.26, "Voronoi_volume_A3": 20.8, "from_the_nearest_Mo_site_A": 0.94, "Bader_charge_e": -0.52}, "emptiest_Mo_site_before_it_was_emptied": {"height_A": -1.04, "neighbours_A": {"N": [2.29], "Mo": [2.62, 2.62, 2.7, 2.71, 2.8, 2.94, 2.98, 3.04], "Si": [2.67, 2.74]}, "next_atom_beyond_those_A": 3.2, "Voronoi_volume_A3": 15.0}, "nearest_atom_to_that_site_now_A": 1.96, "Br_to_that_A": 1.96, "over_the_lowest_form_eV": {"r²SCAN": 0.0}}, {"form": "B", "Br": {"height_A": -0.85, "neighbours_A": {"Mo": [2.66, 2.67, 2.72, 2.77]}, "next_atom_beyond_those_A": 3.05, "Voronoi_volume_A3": 21.5, "from_the_nearest_Mo_site_A": 1.21, "Bader_charge_e": -0.57}, "emptiest_Mo_site_before_it_was_emptied": {"height_A": -1.06, "neighbours_A": {"Si": [2.39], "N": [2.48], "Mo": [2.65, 2.65, 2.67, 2.67, 2.76, 2.83, 3.04, 3.07, 3.09, 3.13]}, "next_atom_beyond_those_A": 3.59, "Voronoi_volume_A3": 15.3}, "nearest_atom_to_that_site_now_A": 1.49, "Br_to_that_A": 1.49, "over_the_lowest_form_eV": {"r²SCAN": 0.66}}, {"form": "C", "Br": {"height_A": 0.86, "neighbours_A": {"Mo": [2.47, 2.59, 2.75], "N": [2.73, 2.86, 2.87, 2.93, 3.1], "Si": [2.77, 2.97, 2.97]}, "next_atom_beyond_those_A": 3.17, "Voronoi_volume_A3": 17.8, "from_the_nearest_Mo_site_A": 2.08, "Bader_charge_e": -0.49}, "emptiest_Mo_site_before_it_was_emptied": {"height_A": -1.06, "neighbours_A": {"Si": [2.39], "N": [2.48], "Mo": [2.65, 2.65, 2.67, 2.67, 2.76, 2.83, 3.04, 3.07, 3.09, 3.13]}, "next_atom_beyond_those_A": 3.59, "Voronoi_volume_A3": 15.3}, "nearest_atom_to_that_site_now_A": 2.27, "Br_to_that_A": 2.87, "host_atoms_well_off_their_sites": 1, "over_the_lowest_form_eV": {"r²SCAN": 3.26}}], "main_hops": [{"hop": 1, "between_forms": ["C", "one that isn't listed"], "atoms_that_move_A": [["Br", 2.45], ["N", 0.85]], "Br_at_the_top": {"height_A": 0.86, "neighbours_A": {"Mo": [2.47, 2.59, 2.75], "N": [2.73, 2.86, 2.87, 2.93, 3.1], "Si": [2.77, 2.97, 2.97]}, "next_atom_beyond_those_A": 3.17, "Voronoi_volume_A3": 17.8, "Bader_charge_e": -0.49}, "top": "Its higher end, as no barrier was found between the two.", "top_over_the_lowest_form_eV": {"r²SCAN": 3.26}}, {"hop": 2, "between_forms": ["one that isn't listed", "one that isn't listed"], "atoms_that_move_A": [["Mo", 3.13]], "Mo_at_the_top": {"height_A": -0.87, "neighbours_A": {"N": [2.22], "Mo": [2.39, 2.43, 2.68], "Br": [2.55]}, "next_atom_beyond_those_A": 3.22, "Voronoi_volume_A3": 18.2, "Bader_charge_e": 0.52}, "top_over_the_lowest_form_eV": {"r²SCAN": 3.31}}, {"hop": 3, "between_forms": ["C", "B"], "atoms_that_move_A": [["Mo", 2.36], ["Br", 1.91]], "Br_at_the_top": {"height_A": 0.8, "neighbours_A": {"Mo": [2.48, 2.58, 2.64], "N": [2.75, 2.84, 2.87, 3.0, 3.07], "Si": [2.86, 2.96, 3.03]}, "next_atom_beyond_those_A": 3.18, "Voronoi_volume_A3": 17.8, "Bader_charge_e": -0.5}, "top_over_its_two_ends_eV": {"r²SCAN": [0.07, 2.68]}, "top_over_the_lowest_form_eV": {"r²SCAN": 3.33}}], "lowest_route_along_[-111]": {"highest_hop": 3, "migration_barrier_eV": {"r²SCAN": 3.33, "PBEsol": 2.98, "RPBE": 3.17}}, "lowest_route_along_[1-12]": {"highest_hop": 3, "migration_barrier_eV": {"r²SCAN": 3.33, "PBEsol": 2.98, "RPBE": 3.17}}}, {"defect": "Br as an interstitial, or on a site beside an interstitial Mo atom", "searched": {"PET-MAD": {"starts": 312, "forms": 144, "paths": 618}, "r²SCAN": {"forms": 14, "paths": 11, "further_tops_looked_at": 11}}, "forms": [{"form": "A", "Br": {"height_A": 1.28, "neighbours_A": {"Mo": [2.52, 2.56], "Si": [2.73, 2.86, 2.94], "N": [2.75, 2.76, 2.8, 2.86, 2.9, 2.98]}, "next_atom_beyond_those_A": 3.2, "Voronoi_volume_A3": 17.4, "from_the_nearest_Mo_site_A": 2.59, "Bader_charge_e": -0.49}, "host_atoms_well_off_their_sites": 1, "over_the_lowest_form_eV": {"r²SCAN": 0.0}}, {"form": "B", "Br": {"height_A": 0.94, "neighbours_A": {"Mo": [2.53, 2.55, 2.62], "N": [2.83, 2.88, 2.88, 2.91, 2.95, 3.1], "Si": [2.96, 3.04, 3.08, 3.09]}, "next_atom_beyond_those_A": 3.19, "Voronoi_volume_A3": 17.5, "from_the_nearest_Mo_site_A": 2.47, "Bader_charge_e": -0.5}, "host_atoms_well_off_their_sites": 2, "over_the_lowest_form_eV": {"r²SCAN": 0.17}}, {"form": "C", "Br": {"height_A": 0.25, "neighbours_A": {"Mo": [2.32, 2.36, 2.47], "N": [2.53, 2.61, 2.75, 2.8], "Si": [2.55, 2.72, 2.95]}, "next_atom_beyond_those_A": 3.31, "Voronoi_volume_A3": 14.3, "from_the_nearest_Mo_site_A": 1.69, "Bader_charge_e": -0.53}, "host_atoms_well_off_their_sites": 2, "over_the_lowest_form_eV": {"r²SCAN": 3.86}}], "main_hops": [{"hop": 1, "between_forms": ["B", "C"], "atoms_that_move_A": [["Br", 3.89]], "Br_at_the_top": {"height_A": 0.33, "neighbours_A": {"Mo": [2.3, 2.34, 2.67], "N": [2.35, 2.69], "Si": [2.46, 2.54, 2.82]}, "next_atom_beyond_those_A": 3.28, "Voronoi_volume_A3": 16.2, "Bader_charge_e": -0.61}, "top_over_its_two_ends_eV": {"r²SCAN": [4.92, 1.23]}, "top_over_the_lowest_form_eV": {"r²SCAN": 5.09}}], "lowest_route_along_[-111]": {"hops_in_a_repeat": 9, "repeat_A": {"[-111]": 13.64, "[1-12]": 7.72}, "highest_hop": 1, "migration_barrier_eV": {"r²SCAN": 5.09, "PBEsol": 5.12, "RPBE": 4.6}}, "lowest_route_along_[1-12]": {"hops_in_a_repeat": 9, "repeat_A": {"[-111]": 13.64, "[1-12]": 7.72}, "highest_hop": 1, "migration_barrier_eV": {"r²SCAN": 5.09, "PBEsol": 5.12, "RPBE": 4.6}}}], "no_result": "These searches give no activation energy along the interface, since its energies there include the clean cell's own gain.", "run_times": ["search for forms and paths on the learned potential PET-MAD, 35 runs (127 to 203 atoms): 2 to 4,480 s each on 8 vCPUs (AMD EPYC 9755).", "search for forms and paths on the learned potential PET-MAD, 2 runs (201 to 203 atoms): 16,986 to 19,652 s each on 16 vCPUs (AMD EPYC 9755).", "force constants on the learned potential PET-MAD, from which DFT's optimiser starts, 24 runs (201 to 203 atoms): 66 to 1,027 s each on 8 vCPUs (AMD EPYC 9755).", "r²SCAN relaxations of forms, paths and saddles in the DFT code, 33 runs (201 to 203 atoms): 13 to 311 s each on one H100.", "r²SCAN single point, with a search for lower electronic states, in the DFT code, 17 runs (127 to 203 atoms): 35 to 70 s each on one H100.", "PBEsol stresses of the perfect crystal, for its lattice, in the DFT code (1 atoms): 5 s on 16 vCPUs (AMD EPYC).", "PBEsol single point, with a search for lower electronic states, in the DFT code, 11 runs (127 to 203 atoms): 24 to 44 s each on one H100.", "RPBE stresses of the perfect crystal, for its lattice, in the DFT code (1 atoms): 4 s on 16 vCPUs (AMD EPYC).", "RPBE single point, with a search for lower electronic states, in the DFT code, 11 runs (127 to 203 atoms): 19 to 38 s each on one H100.", "r²SCAN single point, with a search for lower electronic states, in the DFT code (202 atoms): 45 s on one H200.", "PBEsol single point, with a search for lower electronic states, in the DFT code (202 atoms): 24 s on one H200.", "RPBE single point, with a search for lower electronic states, in the DFT code (202 atoms): 27 s on one H200.", "r²SCAN relaxations of forms, paths and saddles in the DFT code, 9 runs (127 to 129 atoms): 713 to 4,881 s each on 8 vCPUs (AMD EPYC 9755).", "r²SCAN single point, with a search for lower electronic states, in the DFT code (128 atoms): 387 s on 16 vCPUs (AMD EPYC).", "PBEsol single point, with a search for lower electronic states, in the DFT code (128 atoms): 217 s on 16 vCPUs (AMD EPYC).", "RPBE single point, with a search for lower electronic states, in the DFT code (128 atoms): 160 s on 16 vCPUs (AMD EPYC)."]}